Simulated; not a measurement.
{"formula": "LaAuAl3", "space_group": "I4mm", "property": "surface energy and work function", "of": {"face": "(0 0 1)", "terminations": ["half a plane of La, with Al at 0.99 Å beneath it as cut", "half a plane of La, with Au at 1.52 Å beneath it as cut"]}, "method": {"name": "r²SCAN on a slab", "program": "dft", "known_error": "In our r²SCAN tests, work functions were 0.2 eV too low on average and up to 0.7 (37 faces of 16 crystals), and five elements' mean surface energies within 21% of measurement; compounds' are untested."}, "notes": ["The surface stress is rough: in our test on one face of a metal, it went from 0.8 to 1.9 N/m with the mesh and the thickness.", "The cut leaves half of one plane on each side, and a face that ends in a whole plane can have very different values.", "The cut breaks 31.5 La–Al (3.24 to 3.60 Å), 10.5 La–Au (3.44 Å) and 5.2 Au–Al (2.51 Å) bonds per nm², for the two new faces together.", "The slab's two sides differ, so its energy and stress are their means, and any pair of numbers is in the order of the terminations.", "The slab is bare and stoichiometric. A learned potential (PET-OMat) chose its cut and starting positions, from which r²SCAN relaxed it, with its middle held. A reconstruction may have been missed, and no other thickness was tried.", "The values leave out spin–orbit coupling."], "structure": {"cell": {"a": 4.367, "c": 10.931}, "sites": [["La", "2a", 0, 0, 0], ["Au", "2a", 0, 0, 0.3607], ["Al", "2a", 0, 0, 0.5903], ["Al", "4b", 0, 0.5, 0.2386]], "relaxed_in": "r²SCAN", "starting_structure": "a calculated one from the Materials Project", "slab": {"atoms": 30, "thickness_A": 16.4, "surface_cell": {"a": 6.18, "b": 6.18, "gamma": 90.0}}}, "values": {"mean_surface_energy_J_per_m2": 1.63, "work_function_eV": [2.7, 2.23], "mean_tensile_surface_stress_averaged_over_directions_N_per_m": 0.7, "outer_atoms_move_out_from_slab_middle_A": [{"La": -0.24}, {"La": -0.44}]}, "ground_state": {"method": "r²SCAN", "program": "dft", "energy_above_hull_meV_per_atom": 0, "magnetic_order": "none"}, "notes_on_the_results": {"notes": ["Another cut of this face gives 1.47 J/m², as the mean of its two sides."]}, "run_times": {"this_property": ["The learned potential PET-OMat, first guess at the structure, which DFT may not use (5 atoms): 11 s on 4 vCPUs (AMD EPYC).", "The learned potential PET-OMat, screening and relaxations of candidate slabs, 3 runs (at most 112 atoms): from 36 s (1 face) to 2.5 min (12 faces) on 16 vCPUs (AMD EPYC), summing to 4.0 min.", "r²SCAN relaxation in a fixed cell, 5 runs (cell with vacuum, 4 steps): from 14 s (15 atoms, 81 k-points) to 95 s (40 atoms, 30 k-points) on 16 vCPUs (AMD EPYC), summing to 4.6 min.", "r²SCAN single point, 6 runs: from 21 s (10 atoms, 972 k-points) to 1.7 min (40 atoms, 63 k-points, cell with vacuum) on 16 vCPUs (AMD EPYC), summing to 4.8 min.", "r²SCAN single point, 4 runs: from 40 s (15 atoms, 169 k-points, cell with vacuum) to 74 s (5 atoms, 2,025 k-points) on 4 vCPUs (AMD EPYC), summing to 3.7 min.", "Together these used 3.8 vCPU-hours.", "These runs were for 5 cuts of its faces together."]}}